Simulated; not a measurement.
{"formula": "CsSnI3", "space_group": "Pnma", "property": "relaxed structure and ground state", "method": {"name": "LAK", "program": "VASP 6.6.1", "in_general": "The crystal is relaxed with density functional theory in VASP, a plane-wave PAW code, using LAK, a meta-GGA functional, with spin. DFT starts from a learned potential's guess (PET-MAD or PET-OMat) where that lies near the starting structure, and from the starting structure too where the guess goes far. A few collinear magnetic orders are tried wherever a moment survives, and the relaxation keeps the starting symmetry unless such an order lowers it. All this is at 0 K, for perfectly ordered crystals, without zero-point energy, spin–orbit coupling, a Hubbard U or long-range dispersion forces. VASP gives the energies, forces and stresses, and our own optimiser moves the atoms and the cell, with the stress corrected for the finite cutoff.", "caveats": ["Spin–orbit coupling, which is left out, may narrow this gap. In our tests on 207 iodides, pooled over methods from PBE and r²SCAN to hybrids and G₀W₀, it took 0.2 eV off the gap in the median, and up to 0.5.", "Two forms have this group. This is the black perovskite, and the yellow form is calculated apart."]}, "values": {"volume_Å3_per_atom": 48.9, "density_g_per_cm3": 4.29, "formation_energy_eV_per_atom": -1.008, "band_gap_eV": 1.25, "least_direct_gap_eV": 1.25, "magnetic_order": "none"}, "structure": {"cell": {"a": 9.079, "b": 12.51, "c": 8.611}, "sites": [["Cs", "4c", 0.0773, 0.25, 0.5263], ["Sn", "4a", 0, 0, 0], ["I", "4c", -0.0053, 0.25, 0.0811], ["I", "8d", 0.1978, 0.5394, 0.3073]], "relaxed_in": "LAK", "starting_structure": "a calculated one from the Materials Project", "before_relaxation": {"space_group": "Pnma", "cell": {"a": 8.678, "b": 12.624, "c": 8.73}, "sites": [["Cs", "4c", 0.005, 0.25, 0.4906], ["Sn", "4a", 0, 0, 0], ["I", "4c", 0.0004, 0.25, 0.0198], ["I", "8d", 0.2024, 0.5083, 0.2972]]}}, "notes_on_the_results": {"notes": ["Relaxed CsSnI₃: space group Pnma, 20 atoms in the primitive cell, 48.90 Å³ per atom, 4.29 g/cm³", "Neighbours: Cs has 8 I at 3.90 to 4.23 Å [1 more I at 4.84 Å]. Sn has 6 I (2 at 3.20 and 4 at 3.24 Å) [SnI₆ octahedron]. I1 has 2 Sn at 3.20 Å (155° apart) and 2 Cs at 3.90 and 3.91 Å. I2 has 2 Sn at 3.24 Å (150° apart) and 3 Cs (1 at 3.90, 1 at 4.12 and 1 at 4.23 Å).", "DFT ends in this structure both from the starting structure and from a learned potential's guess.", "Formation energy: −1.008 eV per atom, from bcc Cs (space group Im-3m), grey Sn (space group Fd-3m) and solid I₂ (space group Cmce).", "Magnetism: no moments survive from a start with parallel spins.", "Band gap (LAK): 1.25 eV, direct, at Γ. Spin–orbit coupling, which is left out, may narrow this gap. In our tests on 207 iodides, pooled over methods from PBE and r²SCAN to hybrids and G₀W₀, it took 0.2 eV off the gap in the median, and up to 0.5."]}, "run_times": {"this_calculation": ["VASP, LAK single point, 2 runs (20 atoms, 8 k-points, spin-polarised, light settings): 14 to 15 min each on 4 vCPUs.", "The learned potential PET-OMat, finite-difference Hessian to precondition DFT's relaxation, 3 runs (20 atoms): 9 to 14 s each on 4 vCPUs, summing to 32 s.", "VASP, LAK relaxation, 3 runs (20 atoms): from 12 min (24 k-points, 3 steps) to 49 min (8 k-points, 14 steps) on 16 vCPUs, summing to 91 min.", "VASP, LAK single point with band energies (20 atoms, 12 k-points, bands at 64 k-points): 33 min on 16 vCPUs (AMD EPYC).", "Together these used 35 vCPU-hours."]}}